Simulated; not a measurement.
{"material": "amorphous SiO₂/largely crystalline HfO₂ with an oxide layer of 50% Al and 50% Y", "family": "dipole layers between amorphous silica and largely crystalline hafnia", "design": {"dopant": "Y", "codopant": "Al", "share": 50}, "added_cations_1e14_per_cm2": {"Al": 3.63, "Y": 3.63}, "method": "Learned potentials made this structure. NEP89 quenched the two films, and PET-MAD relaxed them, and then, with every mass set to 25 u, melted the middle of the stack at 5000 K, held it at 3200 K for 4.5 ps, cooled it to 1400 K in 9 ps and then to 100 K, and relaxed it. r²SCAN at 500 eV (PAW, Γ point, dipole correction) then relaxed it for up to 12 steps, towards 0.12 eV/Å. Atoms tagged 0 stayed where the potentials put them, and those tagged 2 moved as one body. The undoped stacks' and crystalline oxides' values were calculated beforehand in the DFT code, with the same PAW files. A threshold shift is the vacuum step of a blank, which is the same stack with a layer of HfO₂, less this stack's.", "check_against_measurements": "This method missed its check: for six elements, differences between mean shifts were 0.32 V off, where 0.25 was allowed and predicting no change gives 0.44. That supports a large change's direction, and not its size. The other quantities are unchecked. Measured with Al alone, in other stacks: +40 mV for each 10¹⁴/cm² (Suarez-Segovia et al., IEEE Electron Device Letters), and +0.12 V for 0.56 nm of its oxide (Zheng et al., IEEE Transactions on Electron Devices, 2022). Measured with Y alone, in other stacks: −0.14 V for 0.1 nm of its oxide, and −0.22 V for 0.7 nm (Zheng et al., IEEE Transactions on Electron Devices, 2022).", "limits": "There is no silicon channel, gate metal or fixed charge, and the layer was put at the interface by hand. The potentials have no explicit long-range electrostatics. PET-MAD's energies favour large dipoles more than r²SCAN's do, so it probably exaggerates differences between layers. The slab's free faces can set its gap. The melt's height is fixed by an assumed volume for each oxide, which the added thickness mostly repeats.", "note": "This is one small glass. Its step scatters from glass to glass by 0.6 to 1.2 V, depending on the layer, so only the mean of many is a prediction. A state's shares are as the DFT code divides it among the atoms, and another division would give other shares.", "zero_of_the_shifts": "The blank only adds HfO₂ to HfO₂, which should shift nothing, yet its vacuum step lies 0.26 ± 0.05 V from that of the stack with no layer, for an unknown cause. So the zero of these shifts is unsure by about that much, and those from the blank were mostly more negative than the measured ones. This layer's mean shift is negative from the blank and positive from the stack with no layer, so the calculation doesn't show which way it moves a threshold.", "threshold_shift_of_all_cells_V": {"mean": -0.181, "standard_error": 0.07, "cells": 128, "mean_from_the_stack_with_no_layer": 0.084}, "r2SCAN": {"vacuum_step_hafnia_less_silica_eV": -0.778, "slab_gap_eV": 4.162, "highest_filled_state_shares": {"O": 0.95, "Si": 0.0, "Hf": 0.04, "Y": 0.0, "Al": 0.0}, "lowest_empty_state_shares": {"O": 0.42, "Si": 0.0, "Hf": 0.54, "Y": 0.03, "Al": 0.0}, "threshold_shift_V": -1.608, "largest_force_left_eV_per_angstrom": 0.11, "dopants": {"Al": {"effective_coordination_number": 4.01, "oxygen_bond_angstrom": 1.774, "share_of_its_oxygens_on_Si": 0.43, "share_of_its_oxygens_on_Hf": 0.5}, "Y": {"effective_coordination_number": 5.52, "oxygen_bond_angstrom": 2.256, "share_of_its_oxygens_on_Si": 0.37, "share_of_its_oxygens_on_Hf": 0.63}}, "Si_O_Si_bridges": 41, "oxygens_on_one_Si": 14, "O_O_bonds": 0}, "structure_from_the_learned_potentials": {"cell_angstrom": [10.5, 10.5, 29.0], "elements": "O Si Si Si O O O Si O O O Si Si O Si O Si Si Si O Si O O Si O O O Si Si O O O O O Si O O Si O O Si O O O O Si O O Si O O O O Si O Si O O O Si Si O O Si O O O O O O O O Hf O O Hf O O O O Hf O O Hf Hf O Hf O O O Hf O Hf O O O O O Hf O Hf O O O Hf O O Hf O O Hf Hf O O Hf O O O O Hf Hf O O O O Hf O Hf O O Hf O O O Hf O O O Hf O Hf O O Hf O Y O Y Al Al O Al O Al Y O O Y O O O O O O", "tags": "11100011111001000110111001011001110001011000001100101011000001110010000121212211121221122211111221212111221211112122221122111122221211222222112111111111111111111111", "positions_angstrom": [[6.783, 2.054, 13.389], [4.104, 3.899, 11.583], [6.465, 7.276, 9.361], [1.159, 3.825, 6.148], [6.919, 7.622, 6.164], [6.469, 1.469, 6.385], [10.29, 4.246, 10.168], [10.363, 4.826, 11.723], [1.466, 2.923, 14.655], [10.112, 3.688, 12.911], [3.19, 8.767, 11.684], [8.874, 3.632, 6.474], [10.361, 4.846, 8.649], [7.681, 10.084, 14.501], [3.841, 4.795, 5.952], [1.033, 4.197, 7.735], [7.846, 0.888, 7.063], [8.221, 0.851, 10.179], [3.364, 9.874, 10.418], [4.77, 3.497, 5.553], [7.564, 5.839, 11.888], [9.825, 0.71, 10.321], [3.862, 2.005, 14.632], [8.081, 8.376, 7.048], [1.217, 0.791, 8.385], [9.162, 5.932, 11.835], [1.856, 8.238, 7.566], [7.006, 7.87, 16.758], [0.537, 10.472, 9.57], [8.982, 2.022, 6.767], [10.392, 9.069, 9.018], [6.745, 6.708, 13.013], [5.633, 8.302, 10.312], [7.418, 10.187, 10.954], [2.26, 1.358, 7.282], [3.602, 4.779, 7.551], [3.718, 9.927, 8.776], [10.386, 3.321, 14.498], [2.317, 4.683, 5.36], [5.346, 2.894, 11.431], [6.838, 2.812, 11.999], [7.567, 8.204, 8.607], [1.594, 2.268, 6.134], [10.159, 4.002, 5.522], [4.715, 6.122, 5.63], [6.066, 3.047, 6.436], [4.426, 5.254, 12.476], [4.71, 0.129, 10.991], [0.318, 7.854, 8.041], [0.245, 6.421, 8.815], [1.816, 10.364, 10.562], [8.157, 9.908, 6.507], [7.817, 2.264, 10.844], [4.162, 3.597, 8.494], [1.257, 5.54, 11.984], [5.959, 9.586, 11.271], [7.372, 3.883, 5.912], [3.384, 2.216, 8.095], [7.768, 0.681, 8.648], [3.17, 9.232, 7.399], [5.41, 7.195, 6.64], [3.801, 4.136, 9.994], [7.02, 6.136, 10.376], [2.578, 2.213, 13.648], [5.585, 6.609, 8.155], [2.811, 0.039, 6.506], [2.003, 0.819, 13.13], [9.612, 7.793, 6.92], [8.996, 4.578, 7.796], [4.389, 8.449, 6.708], [5.712, 3.369, 8.008], [9.377, 2.15, 15.042], [4.273, 0.016, 23.212], [4.561, 9.476, 19.309], [5.745, 0.017, 21.827], [5.985, 0.079, 18.545], [2.98, 8.774, 23.584], [8.265, 7.015, 21.632], [4.233, 1.537, 18.905], [8.2, 1.124, 17.994], [4.212, 8.345, 16.043], [8.269, 3.516, 21.634], [6.707, 4.788, 19.598], [4.273, 3.517, 23.214], [6.857, 5.269, 22.118], [10.069, 9.42, 18.753], [0.856, 8.853, 17.425], [5.74, 7.018, 21.824], [0.174, 1.766, 23.635], [0.174, 8.768, 23.637], [7.916, 3.202, 19.154], [1.749, 5.011, 20.016], [0.567, 3.356, 19.486], [9.675, 4.403, 18.535], [1.878, 1.836, 20.076], [3.02, 0.018, 21.626], [5.421, 8.765, 23.64], [1.92, 8.727, 19.936], [9.525, 3.516, 23.215], [5.63, 7.262, 17.438], [1.607, 5.271, 22.113], [2.015, 3.272, 18.036], [2.836, 7.878, 17.424], [0.333, 7.338, 15.979], [1.61, 1.769, 22.111], [0.489, 7.02, 21.822], [7.263, 4.328, 12.428], [6.86, 1.767, 22.12], [4.852, 10.253, 16.692], [0.7, 6.813, 18.364], [8.829, 0.097, 19.628], [2.508, 6.873, 19.296], [5.745, 3.518, 21.827], [7.372, 3.857, 17.332], [1.609, 8.769, 22.11], [0.494, 0.018, 21.821], [0.172, 5.268, 23.637], [5.418, 5.268, 23.64], [1.316, 8.441, 13.597], [3.532, 3.577, 19.34], [9.523, 7.017, 23.214], [8.271, 0.011, 21.634], [8.964, 7.895, 13.851], [4.583, 3.599, 17.564], [9.622, 2.047, 19.863], [2.924, 10.498, 19.522], [3.018, 3.519, 21.63], [9.528, 0.015, 23.213], [8.231, 5.269, 23.588], [8.234, 1.769, 23.589], [9.918, 5.871, 17.04], [2.978, 5.273, 23.584], [6.323, 7.98, 15.249], [5.925, 5.045, 15.385], [6.858, 8.767, 22.117], [3.013, 7.026, 21.628], [0.492, 3.519, 21.822], [2.981, 1.77, 23.583], [4.27, 7.019, 23.212], [5.422, 1.767, 23.64], [5.826, 5.141, 17.742], [7.162, 9.452, 19.744], [8.231, 8.766, 23.59], [8.515, 0.448, 16.026], [3.952, 6.876, 14.555], [5.61, 0.448, 14.455], [4.083, 5.554, 19.057], [3.345, 1.756, 16.782], [7.345, 8.438, 13.801], [2.482, 9.684, 13.227], [8.129, 6.73, 17.009], [10.378, 8.396, 14.622], [3.674, 9.563, 14.512], [5.365, 5.956, 14.006], [7.37, 3.419, 15.171], [10.294, 9.78, 15.847], [6.81, 1.681, 19.962], [2.66, 6.835, 12.73], [6.735, 1.557, 15.959], [7.42, 9.369, 17.157], [2.899, 3.152, 12.364], [9.934, 4.575, 15.462], [6.004, 9.225, 12.826], [2.061, 0.06, 17.651]]}, "structure_after_r2SCAN": {"cell_angstrom": [10.5, 10.5, 29.0], "elements": "O Si Si Si O O O Si O O O Si Si O Si O Si Si Si O Si O O Si O O O Si Si O O O O O Si O O Si O O Si O O O O Si O O Si O O O O Si O Si O O O Si Si O O Si O O O O O O O O Hf O O Hf O O O O Hf O O Hf Hf O Hf O O O Hf O Hf O O O O O Hf O Hf O O O Hf O O Hf O O Hf Hf O O Hf O O O O Hf Hf O O O O Hf O Hf O O Hf O O O Hf O O O Hf O Hf O O Hf O Y O Y Al Al O Al O Al Y O O Y O O O O O O", "tags": "11100011111001000110111001011001110001011000001100101011000001110010000121212211121221122211111221212111221211112122221122111122221211222222112111111111111111111111", "positions_angstrom": [[6.88, 1.969, 13.237], [4.181, 3.826, 11.512], [6.495, 7.242, 9.34], [1.159, 3.825, 6.148], [6.919, 7.622, 6.164], [6.469, 1.469, 6.385], [10.357, 4.165, 10.115], [10.477, 4.746, 11.651], [1.631, 2.839, 14.525], [10.233, 3.575, 12.785], [3.265, 8.694, 11.594], [8.874, 3.632, 6.474], [10.361, 4.846, 8.649], [7.858, 9.986, 14.27], [3.841, 4.795, 5.952], [1.033, 4.197, 7.735], [7.846, 0.888, 7.063], [8.262, 0.828, 10.16], [3.392, 9.85, 10.401], [4.77, 3.497, 5.553], [7.673, 5.767, 11.781], [9.856, 0.684, 10.329], [4.037, 1.905, 14.418], [8.081, 8.376, 7.048], [1.217, 0.791, 8.385], [9.265, 5.836, 11.74], [1.856, 8.238, 7.566], [7.206, 7.746, 16.59], [0.561, 10.455, 9.572], [8.982, 2.022, 6.767], [10.392, 9.069, 9.018], [6.844, 6.655, 12.865], [5.661, 8.256, 10.284], [7.436, 10.187, 10.937], [2.26, 1.358, 7.282], [3.602, 4.779, 7.551], [3.718, 9.927, 8.776], [10.55, 3.204, 14.352], [2.317, 4.683, 5.36], [5.429, 2.846, 11.276], [6.904, 2.778, 11.883], [7.567, 8.204, 8.607], [1.594, 2.268, 6.134], [10.159, 4.002, 5.522], [4.715, 6.122, 5.63], [6.066, 3.047, 6.436], [4.541, 5.135, 12.427], [4.739, 0.101, 10.98], [0.318, 7.854, 8.041], [0.245, 6.421, 8.815], [1.841, 10.318, 10.548], [8.157, 9.908, 6.507], [7.907, 2.283, 10.738], [4.162, 3.597, 8.494], [1.373, 5.453, 11.904], [5.985, 9.547, 11.226], [7.372, 3.883, 5.912], [3.384, 2.216, 8.095], [7.768, 0.681, 8.648], [3.17, 9.232, 7.399], [5.41, 7.195, 6.64], [3.817, 4.168, 9.967], [7.114, 6.077, 10.278], [2.706, 2.098, 13.511], [5.585, 6.609, 8.155], [2.811, 0.039, 6.506], [2.089, 0.707, 13.045], [9.612, 7.793, 6.92], [8.996, 4.578, 7.796], [4.389, 8.449, 6.708], [5.712, 3.369, 8.008], [9.562, 2.009, 14.843], [4.567, -0.173, 22.92], [4.82, 9.304, 19.018], [6.039, -0.172, 21.536], [6.234, -0.053, 18.314], [3.274, 8.584, 23.293], [8.559, 6.826, 21.341], [4.49, 1.37, 18.672], [8.546, 0.998, 17.735], [4.428, 8.242, 15.881], [8.563, 3.327, 21.342], [7.0, 4.643, 19.405], [4.567, 3.327, 22.923], [7.151, 5.08, 21.827], [10.318, 9.2, 18.526], [1.09, 8.678, 17.192], [6.034, 6.828, 21.533], [0.468, 1.577, 23.344], [0.468, 8.578, 23.346], [8.207, 3.054, 18.925], [2.034, 4.812, 19.733], [0.853, 3.16, 19.22], [9.943, 4.227, 18.329], [2.156, 1.643, 19.789], [3.314, -0.172, 21.335], [5.715, 8.576, 23.348], [2.182, 8.55, 19.654], [9.819, 3.327, 22.924], [5.839, 7.164, 17.288], [1.901, 5.082, 21.821], [2.303, 3.088, 17.768], [3.047, 7.692, 17.193], [0.471, 7.172, 15.774], [1.904, 1.579, 21.82], [0.783, 6.831, 21.53], [7.33, 4.278, 12.351], [7.154, 1.577, 21.828], [5.089, 10.148, 16.468], [0.93, 6.628, 18.14], [9.106, -0.069, 19.35], [2.76, 6.689, 19.04], [6.039, 3.328, 21.536], [7.649, 3.757, 17.124], [1.903, 8.58, 21.819], [0.788, -0.171, 21.53], [0.466, 5.079, 23.346], [5.712, 5.079, 23.349], [1.438, 8.306, 13.45], [3.819, 3.408, 19.096], [9.817, 6.828, 22.923], [8.565, -0.179, 21.343], [9.086, 7.771, 13.659], [4.896, 3.438, 17.359], [9.909, 1.865, 19.626], [3.181, 10.315, 19.25], [3.312, 3.33, 21.339], [9.822, -0.175, 22.922], [8.525, 5.08, 23.297], [8.528, 1.58, 23.298], [10.088, 5.729, 16.884], [3.272, 5.084, 23.292], [6.507, 7.856, 15.089], [6.13, 4.958, 15.239], [7.152, 8.578, 21.826], [3.307, 6.837, 21.337], [0.786, 3.33, 21.531], [3.275, 1.581, 23.292], [4.564, 6.83, 22.921], [5.716, 1.577, 23.349], [6.09, 5.033, 17.557], [7.432, 9.295, 19.462], [8.525, 8.577, 23.299], [8.735, 0.317, 15.794], [4.12, 6.786, 14.421], [5.779, 0.346, 14.314], [4.349, 5.392, 18.81], [3.585, 1.619, 16.573], [7.481, 8.346, 13.632], [2.574, 9.58, 13.16], [8.301, 6.587, 16.858], [10.494, 8.242, 14.443], [3.786, 9.474, 14.401], [5.526, 5.871, 13.89], [7.551, 3.302, 15.002], [10.486, 9.629, 15.631], [7.09, 1.511, 19.675], [2.8, 6.741, 12.629], [6.946, 1.431, 15.8], [7.655, 9.25, 16.922], [2.975, 3.023, 12.214], [10.086, 4.445, 15.304], [6.06, 9.118, 12.754], [2.308, -0.121, 17.383]]}, "run_times": ["melt and quench of 2 cells with the learned potential PET-MAD, 64 runs (164 atoms): 1,967 to 5,320 s each on 4 vCPUs (AMD EPYC, Intel Xeon).", "r²SCAN relaxation, 128 runs (164 atoms): 101 to 835 s each on 16 vCPUs (AMD EPYC, Intel Xeon).", "HSE06 single point, 4 runs (164 atoms): 487 to 615 s each on 16 vCPUs (AMD EPYC)."]}